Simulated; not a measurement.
{"formula": "KNpS2", "space_group": "R-3m", "property": "magnetic ground state among collinear orders", "method": {"name": "r²SCAN+rVV10", "program": "dft", "known_error": "On compounds of Ce, Yb and the actinides in our tests, it told rightly whether a magnet has a net moment or is an antiferromagnet in 29 of 41, and gave moments to 30 of 43 that have no magnetic order."}, "notes": ["The moments are spins alone, and a site's is that within a sphere whose radius is about 0.4 of its atom's shortest bond.", "The values with spin–orbit coupling rest on a further run, with no atom moved and the spins started along c. All the others leave it out. A small change in an actinide's spin doesn't show that the coupling matters little.", "A partly filled 5f shell has several states in r²SCAN, and a calculation can end in one that is up to 0.1 eV per atom above the lowest, with another gap and another ranking of the magnetic orders.", "The moments on neptunium are the spins alone, without the orbital moment, which opposes the spin and is usually as large or larger. The real moments on neptunium, and their order, may be quite different, or they may vanish.", "r²SCAN puts the filled 5f levels of neptunium too high and the empty ones too low, so the real gap may be much wider than r²SCAN's.", "The ground state's two gaps alone don't show whether spin–orbit coupling has inverted the bands.", "With spin–orbit coupling a gap in r²SCAN+rVV10 is usually too narrow, unless the bands are inverted, so it needn't be nearer the real one than the gap without."], "caution": "Some of these results are doubtful; see the notes after them.", "structure": {"cell": {"a": 4.143, "c": 21.844}, "sites": [["K", "3a", 0, 0, 0], ["Np", "3b", 0, 0, 0.5], ["S", "6c", 0, 0, 0.2363]], "relaxed_in": "r²SCAN+rVV10", "starting_structure": "a calculated one from the Alexandria database"}, "values": {"magnetic_order": "ferromagnetic", "kind_of_order_is_decided_in_this_method": false, "net_moment_μB_per_formula_unit": 4.0, "magnetisation_T": 0.43, "site_moments_μB": {"Np": 3.67, "S": -0.03}, "with_spin_orbit": {"sizes_of_spin_moments_μB": {"Np": 3.53}, "net_spin_moment_μB_per_formula_unit": 3.88}, "without_it_on_the_same_k_points": {"sizes_of_spin_moments_μB": {"Np": 3.67}, "net_spin_moment_μB_per_formula_unit": 4.0}, "list_of_orders_from_another_structure_or_filling": [{"order": "spins opposed in none of the Np–Np pairs at 4.14 Å and all at 7.66 Å", "energy_meV_per_magnetic_atom": -0.4}, {"order": "parallel spins", "energy_meV_per_magnetic_atom": 0}, {"order": "spins opposed in 2/3 of the Np–Np pairs at 4.14 Å and 2/3 at 7.66 Å", "energy_meV_per_magnetic_atom": 10.8}, {"order": "spins opposed in 2/3 of the Np–Np pairs at 4.14 Å and 1/3 at 7.66 Å", "energy_meV_per_magnetic_atom": 11.7}]}, "ground_state": {"method": "r²SCAN+rVV10", "program": "dft", "energy_above_hull_meV_per_atom": 0}, "notes_on_the_results": {"notes": ["By their coarse meshes of k-points, the list's energies can be several meV off.", "The runs in the list of orders had another structure, spin state or filling of the orbitals than the ground state, so their energies don't measure the coupling of its spins.", "The magnetic order is undecided, since the lowest states are too close to rank with confidence. One of them has opposed spins and no net moment, and the values are for another.", "This is the lowest state found from 13 collinear starts. The list's distances and energies, per Np, are from rougher runs with fewer k-points, on one structure close to the final one. With the two compared states relaxed and with the full k-points, the best other state lies 0.3 meV per Np higher. In the rougher runs, an opposed order at −0.4 meV per Np has a gap in r²SCAN+rVV10 that is 0.20 eV wider than parallel spins'.", "Parallel spins gain 356 meV per Np on leaving the crystal's symmetry, under which the electrons share a degenerate level's orbitals equally. That comes from filling some of those orbitals rather than others, together with the distortion, and mostly from the filling if the atoms hardly move.", "Spin–orbit coupling, which the search of orders leaves out, splits an f shell's levels by itself, so the real crystal may gain nothing by distorting."]}}